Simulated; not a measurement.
{"formula": "GaNbF6", "space_group": "P312", "property": "refractive index and optical absorption", "method": {"name": "r²SCAN by independent particles, moved to HSE06's gap, without excitons, local fields, phonons or spin–orbit coupling", "program": "dft", "known_error": "In our tests on 54 crystals with direct gaps over 1.2 eV, it missed the refractive index measured below the gap by 3% on average, while Abbe numbers were about a quarter too high, and absorption near the edge was often only half the measured."}, "notes": ["The onsets share the error of HSE06's gap. We have no test on such crystals, and in our tests on other compounds of early transition metals HSE06 was usually wider than the measured gap, mostly an edge of absorption, by 0.4 to 1.0 eV.", "The remaining notes are on the crystal's structure and ground state.", "The gap of a halide in r²SCAN is typically 25 to 35% too narrow, by our tests."], "structure": {"cell": {"a": 5.3, "c": 5.81}, "sites": [["Ga", "1a", 0, 0, 0], ["Nb", "1d", "1/3", "2/3", 0.5], ["F", "6l", 0.0415, 0.3747, 0.3079]], "relaxed_in": "r²SCAN", "starting_structure": "a calculated one from the Alexandria database"}, "values": {"refractive_index_at_long_wavelengths": 1.63, "electronic_permittivity": 2.66, "refractive_index_at_589_nm": 1.67, "refractive_index_at_589_nm_by_polarisation": {"across c": 1.66, "along c": 1.69}, "birefringence_at_long_wavelengths": 0.028, "birefringence_at_589_nm": 0.031, "abbe_number": 25, "onset_of_direct_absorption_at_1_per_μm_eV": 4.44, "onset_above_band_gap_eV": 0.16, "onset_of_direct_absorption_at_10_per_μm_eV": 4.51, "direct_absorption_at_589_nm_per_μm": 0, "efficiency_of_an_ideal_solar_cell_0.5_μm_thick_by_direct_absorption_percent": 0.0}, "ground_state": {"method": "r²SCAN", "program": "dft", "energy_above_hull_meV_per_atom": 75, "magnetic_order": "none"}, "notes_on_the_results": {"notes": ["Every transition is moved up by 0.80 eV, which makes the least direct gap 4.43 eV, as in HSE06. The band gap in HSE06 is 4.27 eV, and without phonons nothing is absorbed between the two.", "The transition across r²SCAN's least direct gap, at A, is weak: its Kane energy 2|p|²/m is 0.31 eV, as a mean over polarisations (0.47 across c and 0.00 along c). That is summed over the 2 transitions within about 0.03 eV of the lowest. The first transition at that point whose mean Kane energy is 1 eV or more lies 2.63 eV higher. But absorption is strong just above that gap, so the transition across the least direct gap doesn't describe the edge.", "The polarisations' onsets lie close together: their spread, from where one reaches 1 per μm to where all do, is 0.04 eV.", "Up to 11 eV, the mean ε₂, smoothed by 0.1 eV, has peaks of 3.2 at 4.6 eV, 2.4 at 6.8 eV and 8.6 at 7.7 eV."]}, "run_times": {"this_property": ["HSE06 single point with band energies (8 atoms, 4×4×4 k-mesh, bands at 2 k-points): 23 s on 16 vCPUs (AMD EPYC).", "r²SCAN single point with independent-particle optics, 2 runs (8 atoms, 150 k-points): 11 s (1 k-point for the optics, 21 empty bands) and 9.8 min (34 empty bands, k·p interpolation between the k-points) on 4 vCPUs (AMD EPYC).", "Together these used 46 vCPU-minutes."]}}